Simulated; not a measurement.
{"title": "Electromigration barriers: the Al vacancy on Al2Ca(311)", "crystal": {"formula": "Al2Ca", "structure": "C15", "space group": "Fd-3m (227)", "r²SCAN conventional cell's edges in Å, and its angles": [7.983, 7.983, 7.983, 90.0, 90.0, 90.0]}, "face": "An ideal cut, bare and relaxed, with no search for a reconstruction or segregation. It has Ca outermost. Of this plane's 4 ideal cuts it's the lowest in r²SCAN, at the exact composition. Of the 5 densest lattice planes that were compared, this has the lowest r²SCAN surface energy, as the mean of a cut's two sides. Those cuts are all between whole layers. A face with only part of its top layer wasn't among them, and can be lower.", "method": "Plane-wave PAW DFT, in a periodic slab of 87 atoms, 10.3 Å thick, with its lowest layers held, about 15 Å of vacuum and a dipole correction, at the perfect crystal's lattice at 0 K, with no spin–orbit coupling or zero-point energy. The learned potential PET-MAD proposed the starting structures, and gives none of the values. Structures and vibrations are r²SCAN's, without spin, with 0.25 eV of Gaussian smearing and k-points about 0.25 Å⁻¹ apart. Energies are single points on an interpolated mesh that is twice as fine, extrapolated from 0.15 eV of smearing to none, each with a search for lower electronic and magnetic states at 0.37 Å⁻¹. PBEsol and RPBE take those structures, scaled to their own volumes of the crystal. The smooth cutoff's middle is 360 eV in r²SCAN and 360 eV in the others. The vibrations of form 2 and the saddle of hop 5 were run separately, in 7 minutes on an H100, and aren't among its listed runs.", "lab_check": "This method missed its lab check. The main method differed from 11 measured barriers of a metal's own adatom, on faces of Al, Cu, Ir, Rh and W, by 22% on average (9 too high), and gave no value for 1 more. Our limit for passing is 20%. Vacancies, formation energies and compounds' faces are unchecked.", "our_tests": "In r²SCAN, on pure metals, larger slabs moved 47 defects' easiest barriers on average by 5% of their mean size (0.29 eV at most, and 8 by over 10%), their formation energies by 10% (0.22 eV, and 22), and 39 activation energies by 4% (0.28 eV, and 7). Denser k-points moved barriers and activation energies by under 1% on average, and δD's prefactor by up to twofold. Compounds' faces weren't tested so. A search can miss a lower form or route. ", "about": "As this defect travels it carries 1 Al atom the other way. A migration barrier is the highest saddle of the lowest route found on which the defect advances without end, over the lowest form that has the same atoms, which needn't lie on that route. How much it carries depends on its number too, so the activation energy adds its formation energy, with atoms taken from or given to the bulk. That is an effective energy at 300 °C, with the chemical potentials that the bulk's single defects set at the exact composition. δD is its number per area in equilibrium, with its vibrations' entropy, times its diffusion coefficient and an atom's volume, on a terrace with no steps or thermal expansion. Neither δD nor the activation energy is given where it forms for under 0.15 eV in this slab, since a face with so cheap a defect wouldn't stay as it was cut. Rates are from classical harmonic transition-state theory, with the forms in equilibrium with each other, and are poor for barriers under about 0.15 eV. All methods use r²SCAN's vibrations of all the free atoms, in which any mode under 0.8 THz counts as that, but for a saddle's unstable one. Diffusion is that of a walk on the listed hops. A hop with no prefactor of its own takes that of r²SCAN's limiting one, and a form with no vibrations of its own takes the entropy of r²SCAN's lowest. The walk's count of parallel paths can be threefold off. The temperatures stand for a working chip, an accelerated test and the hottest step in making its wiring, at zero pressure. The current's force isn't calculated here. Lengths are in Å, volumes in Å³, charges in e and moments in μB. Bader charges are rough, and are left out where the program found their basins unstable.", "search": {"about": "The potential tried hops of near atoms of either element into an empty site, and of two in a chain where one alone fell back. The defect had to stay within about 5 Å across, with at most three further misplaced atoms or empty sites, and no deeper than 1.6 Å. That width left out its displaced neighbours. It sought no saddle over 7 eV. r²SCAN screened the likely hops by single points, and refined the lowest routes by climbing-image elastic bands.", "on the potential": {"forms": 30, "elastic bands": 132}, "in r²SCAN": {"single points": 24, "relaxations": 7, "elastic bands": 9}}, "effective formation energy of its lowest form, eV": {"RPBE": 0.2}, "supercell": [[8.4672, -9.3608, 0.0], [8.4672, 9.3608, 0.0], [0.0, 0.0, 25.0]], "top layers of the clean face, in r²SCAN": {"Al": {"mean Bader charge": -0.76}, "Ca": {"mean Bader charge": 1.32}}, "forms, with energies over each method's lowest": [{"form": 1, "energy, eV": {"r²SCAN": 0.0, "PBEsol": 0.0, "RPBE": 0.0}, "in r²SCAN": {"parts": [{"part": "Al vacancy", "site's depth under the top": 0.5, "neighbours": {"Al": "1 at 2.74, 1 at 2.75, 1 at 2.98, 1 at 3.02", "Ca": "1 at 3.19, 1 at 3.21, 2 at 3.25"}, "neighbours in the perfect cell": {"Al": "1 at 2.74, 1 at 2.75, 2 at 2.82", "Ca": "1 at 3.21, 1 at 3.25, 1 at 3.27, 1 at 3.29"}, "neighbours' mean Bader charges": {"Al": -0.71, "Ca": 1.29}}], "structure": {"elements, in order": "Al24Ca12Al32Ca18", "positions": [[4.2336, 1.2765, 6.8009], [1.4112, 1.2765, 6.8009], [5.6448, 5.9569, 6.8009], [5.6448, 3.4039, 8.0043], [7.056, 5.5314, 9.2078], [12.7008, -3.8294, 9.2078], [5.6448, 0.851, 9.2078], [11.2896, -1.7019, 10.4113], [9.8784, 1.2765, 6.8009], [7.056, 1.2765, 6.8009], [11.2896, 5.9569, 6.8009], [11.2896, 3.4039, 8.0043], [4.2336, -3.8294, 9.2078], [9.8784, 5.5314, 9.2078], [11.2896, 0.851, 9.2078], [8.4672, 7.6589, 10.4113], [15.5232, 1.2765, 6.8009], [12.7008, 1.2765, 6.8009], [8.4672, -3.4039, 6.8009], [8.4672, -5.9569, 8.0043], [9.8784, -3.8294, 9.2078], [7.056, -3.8294, 9.2078], [8.4672, -8.5098, 9.2078], [5.6448, -1.7019, 10.4113], [11.2896, -5.1059, 6.5], [11.2896, -1.7019, 7.1017], [14.112, -0.851, 8.9069], [2.8224, 2.553, 9.5087], [8.4672, 4.2549, 6.5], [8.4672, 7.6589, 7.1017], [2.8224, -0.851, 8.9069], [8.4672, 2.553, 9.5087], [5.6448, -5.1059, 6.5], [5.6448, -1.7019, 7.1017], [8.4672, -0.851, 8.9069], [14.112, 2.553, 9.5087], [1.4261, 0.4486, 11.5952], [4.2385, 0.4487, 11.5923], [11.2917, -4.2324, 11.6454], [2.8265, 2.601, 12.8206], [12.6821, -4.6191, 14.1049], [9.8909, -4.6493, 14.0974], [2.8487, 0.0746, 13.9813], [15.6813, -0.4716, 16.2538], [14.1951, -2.5172, 15.2637], [5.624, 4.3432, 16.4075], [7.0625, 0.4356, 11.6055], [9.8789, 0.4347, 11.6088], [8.4737, 5.1035, 11.6266], [8.4622, 2.5878, 12.8249], [9.8853, 4.6704, 14.0877], [7.0685, 4.7232, 14.0849], [8.4111, 0.0452, 13.9888], [2.8479, -2.6087, 15.3053], [4.2527, -0.4602, 16.2661], [1.4552, -0.4817, 16.2627], [11.3027, 4.2216, 16.4082], [12.6901, 0.4392, 11.6318], [15.5245, 0.4245, 11.6178], [5.6467, -4.2672, 11.6304], [14.096, 2.5596, 12.8419], [7.0449, -4.6743, 14.0866], [4.2436, -4.7031, 14.0883], [14.1767, 0.0098, 14.0499], [8.4229, -2.5793, 15.2694], [9.6813, -0.4653, 16.3495], [6.9712, -0.4616, 16.2535], [8.4697, -5.0794, 16.4062], [5.6437, 3.4287, 11.3516], [14.111, -2.5248, 11.9221], [11.2693, -1.67, 13.7328], [5.6269, 1.7567, 14.2793], [2.8323, 2.4917, 16.2617], [11.264, -3.2847, 16.8016], [11.292, 3.3978, 11.364], [2.8317, -2.5492, 11.884], [8.5497, 7.6286, 13.6588], [11.2619, 1.6968, 14.3369], [8.4385, 2.4716, 16.2529], [8.4844, 6.0138, 16.8034], [8.464, -5.9471, 11.3599], [8.4661, -2.5411, 11.8949], [5.6131, -1.7172, 13.6761], [8.4878, -7.6296, 14.3013], [14.1644, 2.4455, 16.2621], [5.6419, -3.382, 16.8144]]}}}, {"form": 2, "energy, eV": {"r²SCAN": 0.13, "PBEsol": 0.08, "RPBE": 0.13}, "in r²SCAN": {"parts": [{"part": "Al vacancy", "site's depth under the top": 0.5}, {"part": "Al on Ca's site", "site's depth under the top": 0.6}, {"part": "Ca on Al's site", "site's depth under the top": 0.5}], "the parts' distances from each other, from an antisite's lattice site": [3.25, 2.82, 3.25], "other atoms far off any site, with that distance": [["Ca", 0.89], ["Al", 0.87]], "its vibrations' entropy over form 1's, in k": 1.8, "its share of these defects at 300 °C": 0.29}}, {"form": 3, "energy, eV": {"r²SCAN": 0.4, "RPBE": 0.33}, "in r²SCAN": {"parts": [{"part": "Al vacancy", "site's depth under the top": 0.4}]}}, {"form": 4, "energy, eV": {"r²SCAN": 0.43, "PBEsol": 0.46, "RPBE": 0.39}, "in r²SCAN": {"parts": [{"part": "Ca vacancy", "site's depth under the top": 0.0}, {"part": "Ca on Al's site", "site's depth under the top": 0.5}], "the parts' distances from each other, from an antisite's lattice site": [3.27], "other atoms far off any site, with that distance": [["Ca", 1.11]]}}, {"form": 5, "energy, eV": {"r²SCAN": 0.59, "PBEsol": 0.55, "RPBE": 0.47}, "in r²SCAN": {"parts": [{"part": "Al vacancy", "site's depth under the top": 0.5}, {"part": "Al vacancy", "site's depth under the top": 0.5}, {"part": "Al on Ca's site", "site's depth under the top": 0.0}, {"part": "Ca adatom", "height over the top": 0.72, "straight beneath": "no atom", "neighbours": {"Al": "1 at 2.94, 1 at 3.10, 1 at 3.24, 1 at 3.29"}}], "the parts' distances from each other, from an antisite's lattice site": [2.82, 3.27, 2.09, 3.27, 3.76, 2.26], "other atoms far off any site, with that distance": [["Al", 0.88]]}}], "hops, with energies likewise": [{"hop": 1, "from form": 4, "to form": 1, "moves": ["Ca goes 2.6 Å, from off the sites to Ca's site"], "saddle, eV": {"r²SCAN": 0.48, "PBEsol": 0.5, "RPBE": 0.45}}, {"hop": 2, "from form": 1, "to form": 1, "moves": ["Al goes 3.14 Å, from Al's site to Al's site"], "saddle, eV": {"r²SCAN": 0.57, "PBEsol": 0.62, "RPBE": 0.51}}, {"hop": 3, "from form": 5, "to form": 5, "moves": ["Ca goes 3.47 Å", "Al goes 1.43 Å"], "saddle, eV": {"r²SCAN": 0.87, "PBEsol": 0.63, "RPBE": 0.71}}, {"hop": 4, "from form": 1, "to form": 1, "moves": ["Al goes 3.22 Å, from Al's site to Al's site"], "saddle, eV": {"r²SCAN": 1.1, "PBEsol": 0.91, "RPBE": 0.94}, "r²SCAN Vineyard prefactor from form 1, THz": 53.0}, {"hop": 5, "from form": 5, "to form": 1, "moves": ["Al goes 3.26 Å, from off the sites to Al's site", "Ca goes 2.25 Å, from off the sites to Ca's site"], "saddle, eV": {"r²SCAN": 1.12, "PBEsol": 1.11, "RPBE": 0.97}, "r²SCAN Vineyard prefactor from form 1, THz": 92.0}, {"hop": 6, "from form": 3, "to form": 1, "moves": ["Al goes 4.74 Å, from Al's site to Al's site"], "saddle, eV": {"r²SCAN": 1.45, "PBEsol": 1.38, "RPBE": 1.24}}, {"hop": 7, "from form": 1, "to form": 3, "moves": ["Al goes 4.83 Å, from Al's site to Al's site"], "saddle, eV": {"r²SCAN": 1.75, "PBEsol": 1.63, "RPBE": 1.54}, "r²SCAN Vineyard prefactor from form 1, THz": 26.0}], "directions": {"along [0-11]": {"the hops in one period of r²SCAN's route, each in some orientation and sense": [4, 2], "limiting hop": {"r²SCAN": 4, "PBEsol": 4, "RPBE": 4}, "migration barrier, eV": {"r²SCAN": 1.1, "PBEsol": 0.91, "RPBE": 0.94, "spread": "0.19 eV, or 19% of their mean size"}, "activation energy, with its formation, eV": {"r²SCAN": 1.36, "PBEsol": 1.15, "RPBE": 1.15, "spread": "0.22 eV, or 18% of their mean size"}, "rates": {"r²SCAN unstable mode, i THz": 3.8, "r²SCAN Vineyard prefactor from form 1, in the fixed cell, THz": 53.0, "log10 of the passages over one such saddle each way, per second, over the number of defects in the lowest form": {"100 °C": {"r²SCAN": -1.2, "PBEsol": 1.4, "RPBE": 1.0, "spread": 2.6}, "300 °C": {"r²SCAN": 4.0, "PBEsol": 5.7, "RPBE": 5.4, "spread": 1.7}, "400 °C": {"r²SCAN": 5.5, "PBEsol": 6.9, "RPBE": 6.7, "spread": 1.4}}}, "log10 of the defect's own diffusion coefficient at 300 °C, in cm²/s": {"r²SCAN": -10.7, "PBEsol": -9.5, "RPBE": -9.3}, "log10 of δD, in cm³/s": {"100 °C": {"r²SCAN": -27.1, "PBEsol": -24.4, "RPBE": -24.1, "spread": 3.0}, "300 °C": {"r²SCAN": -20.6, "PBEsol": -19.0, "RPBE": -18.7, "spread": 1.9}, "400 °C": {"r²SCAN": -18.8, "PBEsol": -17.5, "RPBE": -17.2, "spread": 1.6}}, "limiting saddle, in r²SCAN": {"moving atoms": [{"element": "Al", "off the straight line": 0.21, "neighbours": {"Ca": "2 at 3.03, 1 at 3.18, 2 at 3.76", "Al": "2 at 3.52, 2 at 3.77"}, "Bader charge": -0.91}], "structure": {"elements, in order": "Al24Ca12Al32Ca18", "positions": [[4.2336, 1.2765, 6.8009], [1.4112, 1.2765, 6.8009], [5.6448, 5.9569, 6.8009], [5.6448, 3.4039, 8.0043], [7.056, 5.5314, 9.2078], [12.7008, -3.8294, 9.2078], [5.6448, 0.851, 9.2078], [11.2896, -1.7019, 10.4113], [9.8784, 1.2765, 6.8009], [7.056, 1.2765, 6.8009], [11.2896, 5.9569, 6.8009], [11.2896, 3.4039, 8.0043], [4.2336, -3.8294, 9.2078], [9.8784, 5.5314, 9.2078], [11.2896, 0.851, 9.2078], [8.4672, 7.6589, 10.4113], [15.5232, 1.2765, 6.8009], [12.7008, 1.2765, 6.8009], [8.4672, -3.4039, 6.8009], [8.4672, -5.9569, 8.0043], [9.8784, -3.8294, 9.2078], [7.056, -3.8294, 9.2078], [8.4672, -8.5098, 9.2078], [5.6448, -1.7019, 10.4113], [11.2896, -5.1059, 6.5], [11.2896, -1.7019, 7.1017], [14.112, -0.851, 8.9069], [2.8224, 2.553, 9.5087], [8.4672, 4.2549, 6.5], [8.4672, 7.6589, 7.1017], [2.8224, -0.851, 8.9069], [8.4672, 2.553, 9.5087], [5.6448, -5.1059, 6.5], [5.6448, -1.7019, 7.1017], [8.4672, -0.851, 8.9069], [14.112, 2.553, 9.5087], [1.4109, 0.4481, 11.6], [4.2339, 0.4481, 11.6], [11.2896, -4.2482, 11.6431], [2.8224, 2.5894, 12.8268], [12.6962, -4.6572, 14.1043], [9.883, -4.6573, 14.1043], [2.8224, 0.0639, 13.9672], [15.6341, -0.4735, 16.2976], [14.1228, -2.527, 15.3263], [5.6503, 4.3051, 16.4159], [7.0706, 0.4404, 11.6261], [9.8757, 0.4312, 11.6036], [8.467, 5.1072, 11.6285], [8.4599, 2.5795, 12.8356], [9.8694, 4.7047, 14.0793], [7.0697, 4.7002, 14.0987], [8.5615, 0.0139, 14.1164], [2.8224, -2.5795, 15.2612], [4.215, -0.4742, 16.2476], [1.4297, -0.4743, 16.2476], [11.2896, 4.2642, 16.3958], [12.7035, 0.4311, 11.6036], [15.5086, 0.4404, 11.6261], [5.645, -4.2536, 11.6285], [14.1193, 2.5795, 12.8357], [7.0423, -4.6607, 14.0987], [4.2426, -4.6561, 14.0793], [14.0176, 0.0139, 14.1164], [8.4563, -2.527, 15.3263], [11.2896, -0.2543, 16.3208], [6.9451, -0.4735, 16.2977], [8.4618, -5.0557, 16.4159], [5.6494, 3.4172, 11.3665], [14.108, -2.5289, 11.9185], [11.2896, -1.7233, 13.6728], [5.679, 1.7343, 14.3296], [2.8224, 2.4673, 16.2464], [11.2896, -3.386, 16.8611], [11.2896, 3.422, 11.3202], [2.8224, -2.5382, 11.8825], [8.4828, 7.645, 13.668], [11.2896, 1.8447, 14.1395], [8.5971, 2.3719, 16.3054], [8.4646, 5.9919, 16.8082], [8.4626, -5.9437, 11.3665], [8.4712, -2.5289, 11.9185], [5.6291, -1.7159, 13.668], [8.4329, -7.6265, 14.3297], [13.9822, 2.372, 16.3053], [5.6474, -3.3689, 16.8082]]}}}, "across [0-11]": {"the hops in one period of r²SCAN's route, each in some orientation and sense": [7, 6], "limiting hop": {"r²SCAN": 7, "PBEsol": 7, "RPBE": 7}, "migration barrier, eV": {"r²SCAN": 1.75, "PBEsol": 1.63, "RPBE": 1.54, "spread": "0.21 eV, or 13% of their mean size"}, "activation energy, with its formation, eV": {"r²SCAN": 2.01, "PBEsol": 1.86, "RPBE": 1.75, "spread": "0.26 eV, or 14% of their mean size"}, "rates": {"r²SCAN unstable mode, i THz": 2.3, "r²SCAN Vineyard prefactor from form 1, in the fixed cell, THz": 26.0, "log10 of the passages over one such saddle each way, per second, over the number of defects in the lowest form": {"100 °C": {"r²SCAN": -10.2, "PBEsol": -8.5, "RPBE": -7.4, "spread": 2.8}, "300 °C": {"r²SCAN": -1.9, "PBEsol": -0.9, "RPBE": -0.1, "spread": 1.8}, "400 °C": {"r²SCAN": 0.3, "PBEsol": 1.2, "RPBE": 1.9, "spread": 1.6}}}, "log10 of the defect's own diffusion coefficient at 300 °C, in cm²/s": {"r²SCAN": -16.2, "PBEsol": -15.3, "RPBE": -14.3}, "log10 of δD, in cm³/s": {"100 °C": {"r²SCAN": -35.5, "PBEsol": -33.6, "RPBE": -32.0, "spread": 3.5}, "300 °C": {"r²SCAN": -26.0, "PBEsol": -24.8, "RPBE": -23.7, "spread": 2.3}, "400 °C": {"r²SCAN": -23.4, "PBEsol": -22.4, "RPBE": -21.5, "spread": 1.9}}, "limiting saddle, in r²SCAN": {"moving atoms": [{"element": "Al", "off the straight line": 1.2, "neighbours": {"Al": "1 at 2.85", "Ca": "1 at 3.03, 1 at 3.09, 1 at 3.29"}, "Bader charge": -0.89}], "structure": {"elements, in order": "Al24Ca12Al32Ca18", "positions": [[4.2336, 1.2765, 6.8009], [1.4112, 1.2765, 6.8009], [5.6448, 5.9569, 6.8009], [5.6448, 3.4039, 8.0043], [7.056, 5.5314, 9.2078], [12.7008, -3.8294, 9.2078], [5.6448, 0.851, 9.2078], [11.2896, -1.7019, 10.4113], [9.8784, 1.2765, 6.8009], [7.056, 1.2765, 6.8009], [11.2896, 5.9569, 6.8009], [11.2896, 3.4039, 8.0043], [4.2336, -3.8294, 9.2078], [9.8784, 5.5314, 9.2078], [11.2896, 0.851, 9.2078], [8.4672, 7.6589, 10.4113], [15.5232, 1.2765, 6.8009], [12.7008, 1.2765, 6.8009], [8.4672, -3.4039, 6.8009], [8.4672, -5.9569, 8.0043], [9.8784, -3.8294, 9.2078], [7.056, -3.8294, 9.2078], [8.4672, -8.5098, 9.2078], [5.6448, -1.7019, 10.4113], [11.2896, -5.1059, 6.5], [11.2896, -1.7019, 7.1017], [14.112, -0.851, 8.9069], [2.8224, 2.553, 9.5087], [8.4672, 4.2549, 6.5], [8.4672, 7.6589, 7.1017], [2.8224, -0.851, 8.9069], [8.4672, 2.553, 9.5087], [5.6448, -5.1059, 6.5], [5.6448, -1.7019, 7.1017], [8.4672, -0.851, 8.9069], [14.112, 2.553, 9.5087], [1.4295, 0.4447, 11.5889], [4.2304, 0.4427, 11.5849], [11.2891, -4.2211, 11.6334], [2.8162, 2.5871, 12.825], [12.6637, -4.6255, 14.0823], [9.8878, -4.6322, 14.0967], [2.8555, 0.0151, 13.9814], [15.7291, -0.5044, 16.2552], [14.2046, -2.5018, 15.2503], [5.5515, 4.3928, 16.4068], [7.0534, 0.4378, 11.5965], [9.8809, 0.434, 11.6085], [8.4778, 5.1009, 11.6377], [8.439, 2.5782, 12.8256], [9.8905, 4.6383, 14.1355], [7.0407, 4.7253, 14.0817], [8.4135, 0.0456, 14.0057], [2.8679, -2.5727, 15.1731], [4.2569, -0.4781, 16.297], [1.4866, -0.5283, 16.2971], [11.0496, 2.1989, 17.2442], [12.6974, 0.4421, 11.6238], [15.5379, 0.4208, 11.6135], [5.6392, -4.2603, 11.6462], [14.125, 2.5524, 12.8617], [7.0525, -4.6982, 14.1054], [4.2361, -4.6928, 14.0896], [14.2136, -0.0019, 14.0277], [8.4875, -2.5153, 15.2976], [9.7511, -0.2045, 16.4366], [6.9822, -0.4816, 16.2674], [8.4905, -5.0369, 16.4244], [5.631, 3.4257, 11.3427], [14.1097, -2.526, 11.9178], [11.2729, -1.6514, 13.736], [5.5865, 1.737, 14.2407], [2.8348, 2.5059, 16.2776], [11.2709, -3.2169, 16.8235], [11.2892, 3.4082, 11.3777], [2.8364, -2.5571, 11.8587], [8.5698, 7.6012, 13.6585], [11.2737, 1.7102, 14.26], [8.1509, 2.4686, 16.2231], [8.4482, 5.9741, 16.8102], [8.4724, -5.948, 11.3651], [8.4702, -2.5357, 11.9031], [5.6354, -1.7312, 13.6764], [8.5051, -7.6392, 14.3098], [14.2036, 2.3378, 16.3091], [5.721, -3.3755, 16.7869]]}}}}, "for reference, copper's vacancy on (111), calculated alike": {"migration barrier, eV": {"r²SCAN": 0.74, "PBEsol": 0.75, "RPBE": 0.63}, "activation energy, with its formation, eV": {"r²SCAN": 1.61, "PBEsol": 1.68, "RPBE": 1.35}}, "doubts": ["Some of these results are doubtful; see the notes after them."], "notes_on_the_results": {"doubts": ["In r²SCAN the Al adatom on (311) forms for under 0.15 eV, so in equilibrium this face wouldn't stay as it was cut."]}, "run_times": ["r²SCAN relaxation of the crystal, and its stresses in each functional, in the DFT code (6 atoms): 47 s on 16 vCPUs (AMD EPYC).", "r²SCAN relaxation of the clean face in the DFT code (29 atoms): 19 s on 16 vCPUs (Intel Xeon).", "r²SCAN relaxation, 8 runs (86 to 87 atoms): 25 to 58 s each on 16 vCPUs (AMD EPYC, Intel Xeon).", "r²SCAN single point, with a search for lower electronic states, in the DFT code, 13 runs (86 to 87 atoms): 129 to 1,302 s each on 16 vCPUs (AMD EPYC, Intel Xeon).", "PBEsol single point, with a search for lower electronic states, in the DFT code, 13 runs (86 to 87 atoms): 57 to 142 s each on 16 vCPUs (AMD EPYC, Intel Xeon).", "RPBE single point, with a search for lower electronic states, in the DFT code, 13 runs (86 to 87 atoms): 74 to 203 s each on 16 vCPUs (AMD EPYC, Intel Xeon).", "r²SCAN vibrations in the DFT code (87 atoms): 1,755 s on 16 vCPUs (Intel Xeon).", "search for forms and paths on a learned potential (86 atoms): 764 s on 16 vCPUs (Intel Xeon).", "r²SCAN single points on proposed structures in the DFT code, 4 runs (86 atoms): 85 to 259 s each on 16 vCPUs (AMD EPYC, Intel Xeon).", "r²SCAN climbing-image elastic band in the DFT code, 9 runs (86 atoms): 209 to 1,116 s each on 16 vCPUs (AMD EPYC, Intel Xeon).", "r²SCAN vibrations, for some of the atoms, in the DFT code, 4 runs (86 atoms): 966 to 2,713 s each on 16 vCPUs (AMD EPYC, Intel Xeon).", "r²SCAN vibrations, for some of the atoms, in the DFT code, 6 runs (86 atoms): 51 to 66 s each on one H100."]}